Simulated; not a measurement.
{"formula": "Ru3Ir7", "space_group": "C2/m", "property": "Mössbauer parameters", "of": {"nucleus": "99Ru"}, "method": {"name": "r²SCAN", "program": "dft", "known_error": "In our tests its isomer shifts missed 11 measured ones by 0.06 mm/s on average, of a range of 1.9."}, "notes": ["The parameters are for atoms at rest. Velocities are for the γ ray of 89.4 keV. The coupling is eQVzz, for the excited level's tabulated quadrupole moment Q of +231 mb (Stone, IAEA, INDC(NDS)-0833, 2021). A site's number counts its element's sites in the structure's order.", "The isomer shift is against Ru metal, from the density at the nucleus by a straight line that is fitted to the measured shifts of 11 sites. Four of those are complex ions, which we calculated in salts of our own choice. We haven't compared this nucleus's calculated couplings with measured ones.", "Spin–orbit coupling is left out, which can move the gradients at and beside Ir. In our tests it moved some heavy elements' by next to nothing, and Bi's in Bi₂Se₃ by over half."], "structure": {"cell": {"a": 13.795, "b": 3.822, "c": 5.408, "beta": 101.27}, "sites": [["Ru", "2a", 0, 0, 0], ["Ru", "4i", 0.2019, 0, 0.5986], ["Ir", "2c", 0, 0, 0.5], ["Ir", "4i", 0.2002, 0, 0.1019], ["Ir", "4i", 0.3993, 0, 0.6999], ["Ir", "4i", 0.4007, 0, 0.2004]], "relaxed_in": "r²SCAN", "starting_structure": "a calculated one from the Alexandria database"}, "values": {"sites": {"Ru1": {"isomer_shift_mm_per_s": -0.19, "quadrupole_coupling_mm_per_s": -0.04, "Vzz_1e21_V_per_m2": -0.53, "asymmetry": 0.29, "Vzz_axis": "at 46° to its shortest bond (to Ir)"}, "Ru2": {"isomer_shift_mm_per_s": -0.15, "quadrupole_coupling_mm_per_s": 0.01}}, "mean_isomer_shift_mm_per_s": -0.17}, "ground_state": {"method": "r²SCAN", "program": "dft", "energy_above_hull_meV_per_atom": 5, "magnetic_order": "none"}, "notes_on_the_results": {"notes": ["At Ru1, a coarser mesh of k-points changes the quadrupole coupling by 0.01 mm/s.", "At Ru2, a coarser mesh of k-points changes the quadrupole coupling by 0.01 mm/s.", "So its gradient, in 10²¹ V/m², isn't given as a value: Vzz = +0.076 along a (towards a neighbouring Ir) and η = 0.40.", "By Löwdin's projections, Ru1's d orbitals hold 7.22 electrons, and dxy + dx²−y² − (dxz + dyz)/2 − dz² is −0.01, with z along the axis of Vzz; Ru2's d orbitals hold 7.21 electrons, and dxy + dx²−y² − (dxz + dyz)/2 − dz² is 0.00, with z along the axis of Vzz. These counts move charge from anions to cations, so they compare only between sites with like neighbours, and to about 0.03 electron. A positive imbalance makes Vzz more positive, but uneven p orbitals, which aren't counted, often outweigh it."]}, "run_times": {"this_property": ["r²SCAN single point with electric field gradients, 2 runs (10 atoms): 28 s (1,500 k-points) and 55 s (3,240 k-points) on 16 vCPUs (AMD EPYC).", "r²SCAN single point (10 atoms, 756 k-points): 22 s on 16 vCPUs (AMD EPYC).", "Together these used 28 vCPU-minutes."]}}